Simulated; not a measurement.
{"formula": "CaMgSi2O6", "space_group": "C2/c", "property": "surface energy and band edges", "of": {"face": "(0 1 0)", "termination": "half a plane of O, with Ca at 0.46 Å beneath it as cut"}, "method": {"name": "r²SCAN on a slab, with HSE06 for the band edges that are marked so", "program": "dft", "known_error": "In our tests on ten faces, ionisation energies were on average 0.4 eV off in HSE06 and 0.8 in r²SCAN, and up to 1.1 and 1.7 too low (MgO), and seven faces' affinities 0.3 and 0.4 eV off on average, and up to 0.9 and 1.2; the surface energy is untested."}, "notes": ["The band edges are the crystal's own, and leave out the face's states in the gap.", "The cut leaves half of one plane on each side, and a face that ends in a whole plane can have very different values.", "The cut breaks 8.1 Ca–O (2.35 Å) and 8.1 Mg–O (2.05 Å) bonds per nm², for the two new faces together.", "The slab is bare and stoichiometric. A learned potential (PET-OMat) chose its cut and starting positions, from which r²SCAN relaxed it, with its middle held. A reconstruction may have been missed.", "The remaining notes are on the crystal's structure and ground state.", "The gap in r²SCAN is typically 20 to 30% too narrow, by our tests."], "caution": "The crystal's structure or ground state is in some doubt; see the notes after the results.", "structure": {"cell": {"a": 9.759, "b": 8.907, "c": 5.26, "beta": 105.98}, "sites": [["Ca", "4e", 0, 0.1993, 0.25], ["Mg", "4e", 0, 0.5913, 0.25], ["Si", "8f", 0.2136, 0.0935, 0.7691], ["O", "8f", 0.1157, 0.4123, 0.1425], ["O", "8f", 0.1382, 0.2505, 0.6798], ["O", "8f", 0.1494, 0.0174, 0.0028]], "relaxed_in": "r²SCAN", "starting_structure": "a measured one from the Crystallography Open Database", "slab": {"atoms": 100, "thickness_A": 22.3, "surface_cell": {"a": 5.26, "b": 9.73, "gamma": 105.3}}}, "values": {"surface_energy_J_per_m2": 1.12, "ionisation_energy_eV": 7.65, "electron_affinity_eV": 1.7, "ionisation_energy_hse06_eV": 8.45, "electron_affinity_hse06_eV": 1.45, "gap_at_face_eV": 4.91, "filled_surface_states_above_valence_top_eV": 0.63, "empty_surface_states_below_conduction_bottom_eV": 0.41, "tensile_surface_stress_averaged_over_directions_N_per_m": 1.0, "outer_atoms_move_out_from_slab_middle_A": {"O": -0.01}}, "ground_state": {"method": "r²SCAN", "program": "dft", "energy_above_hull_meV_per_atom": 0, "magnetic_order": "none"}, "notes_on_the_results": {"notes": ["The remaining notes are on the crystal's structure and ground state.", "Learned potentials relaxed some other structures of this formula and put them higher, and DFT didn't calculate them, so one may still be lower."]}, "run_times": {"this_property": ["The learned potential PET-OMat, first guess at the structure, which DFT may not use (20 atoms): 9 s on 4 vCPUs (Intel Xeon).", "The learned potential PET-OMat, screening and relaxations of candidate slabs, 4 runs: from 4.4 min (at most 200 atoms, 2 faces) to 17 min (at most 128 atoms, 14 faces) on 16 vCPUs, summing to 33 min.", "r²SCAN relaxation in a fixed cell, 2 runs (40 atoms, 12 k-points, cell with vacuum, 6 steps): 3 to 4 s each on one H100 GPU.", "r²SCAN relaxation in a fixed cell (60 atoms, 8 k-points, cell with vacuum, 7 steps): 1.8 min on 4 vCPUs (Intel Xeon 6975P-C).", "r²SCAN single point, 5 runs: from 12 s (20 atoms, 4×4×4 k-mesh) to 86 s (60 atoms, 12 k-points, cell with vacuum) on 4 vCPUs, summing to 2.9 min.", "r²SCAN relaxation in a fixed cell, 5 runs (cell with vacuum): from 14 s (60 atoms, 9 k-points, 5 steps) to 39 s (100 atoms, 8 k-points, 5 steps) on 16 vCPUs, summing to 2.2 min.", "r²SCAN single point, 5 runs (cell with vacuum): from 10 s (60 atoms, 6 k-points) to 46 s (80 atoms, 16 k-points) on 16 vCPUs (Intel Xeon), summing to 2.1 min.", "r²SCAN single point, 5 runs: from 9 s (20 atoms, 80 k-points) to 2.4 min (100 atoms, 12 k-points, cell with vacuum) on 4 vCPUs, summing to 4.2 min.", "r²SCAN single point with band energies, 3 runs (cell with vacuum): from 34 s (60 atoms, 16 k-points, bands at 29 k-points) to 87 s (80 atoms, 16 k-points, bands at 20 k-points) on 16 vCPUs (AMD EPYC), summing to 3.0 min.", "r²SCAN single point with band energies, 2 runs (20 atoms, bands at 1 k-point): 5 s (30 k-points) and 5 s (36 k-points) on 4 vCPUs (AMD EPYC).", "r²SCAN single point with band energies (60 atoms, 16 k-points, bands at 29 k-points, cell with vacuum): 4 s on one H100 GPU.", "HSE06 single point, 5 runs: from 21 s (20 atoms, 30 k-points) to 92 s (60 atoms, 6 k-points, cell with vacuum) on 16 vCPUs, summing to 4.2 min.", "Together these used 13 vCPU-hours and 11 s of an H100.", "These runs were for 4 cuts of its faces together."]}}